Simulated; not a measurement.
{"formula": "ZnNiGeO4", "space_group": "Cmcm", "property": "refractive index and optical absorption", "method": {"name": "r²SCAN+U by independent particles, moved to HSE06's gap, without excitons, local fields, phonons or spin–orbit coupling", "program": "dft", "known_error": "We have no test on magnets, and in our tests on 54 other crystals with direct gaps over 1.2 eV, it missed the refractive index measured below the gap by 3% on average."}, "notes": ["In a magnet one shift for all transitions is crude, and those within an ion's own shell, which colour many such crystals, are missing.", "The onsets share the error of HSE06's gap. In our tests on 44 magnetic insulators of 3d metals, HSE06 missed the measured gap, mostly an edge of absorption, by 0.7 eV on average, and was usually too wide.", "The remaining notes are on the crystal's structure and ground state.", "In our tests on oxides of divalent Mn or Ni, the gap in r²SCAN with a U was mostly too narrow, by up to 1.8 eV.", "r²SCAN+U can choose the wrong magnetic order, or give one to a crystal that really has none."], "caution": "Some of these results are doubtful; see the notes after them.", "values": {"refractive_index_at_long_wavelengths": 1.92, "electronic_permittivity": 3.69, "refractive_index_at_589_nm": 1.96, "refractive_index_at_589_nm_by_polarisation": {"along a": 1.93, "along b": 1.98, "along c": 1.96}, "birefringence_at_long_wavelengths": 0.057, "birefringence_at_589_nm": 0.055, "abbe_number": 33, "onset_of_direct_absorption_at_1_per_μm_eV": 4.09, "onset_above_band_gap_eV": 0.53, "onset_of_direct_absorption_at_10_per_μm_eV": 4.91, "direct_absorption_at_589_nm_per_μm": 0, "efficiency_of_an_ideal_solar_cell_0.5_μm_thick_by_direct_absorption_percent": 0.0}, "structure": {"cell": {"a": 5.601, "b": 8.773, "c": 6.152}, "sites": [["Zn", "4c", 0, 0.3368, 0.25], ["Ni", "4a", 0, 0, 0], ["Ge", "4c", 0, 0.6519, 0.25], ["O", "8f", 0, 0.2321, 0.5209], ["O", "8g", 0.2392, 0.5157, 0.25]], "relaxed_in": "r²SCAN+U (U = 2.4 eV on Ni)", "starting_structure": "a calculated one from the Alexandria database"}, "ground_state": {"method": "r²SCAN+U", "program": "dft", "energy_above_hull_meV_per_atom": 89, "magnetic_order": "antiferromagnetic"}, "notes_on_the_results": {"notes": ["Every transition is moved up by 1.08 eV, which makes the least direct gap 3.71 eV, as in HSE06. The band gap in HSE06 is 3.56 eV, and without phonons nothing is absorbed between the two.", "The transition across r²SCAN+U's least direct gap is forbidden or nearly so: its Kane energy 2|p|²/m is under 0.01 eV. The first transition at that point whose mean Kane energy is 1 eV or more lies 0.34 eV higher.", "Direct absorption that is under 1 per μm, but can still matter in a thick piece, begins at the least direct gap of 3.71 eV.", "Some polarisation reaches 1 per μm at 4.05 eV, and at 4.46 eV all of them do, a spread of 0.40 eV. By axis, it is first reached at 4.05 eV along a, 4.34 eV along b and 4.46 eV along c.", "Up to 11 eV, the mean ε₂, smoothed by 0.1 eV, has a peak of 3.0 at 9.0 eV.", "The order of its spins splits polarisations that the given structure makes alike, so the spread of the onsets is unsure, and the birefringence may owe something to that order.", "The remaining notes are on the crystal's structure and ground state.", "The crystal lies 89 meV per atom above another structure of this formula, one from OQMD in space group P4_122."]}, "run_times": {"this_property": ["HSE06 single point with band energies (28 atoms, 24 k-points, bands at 4 k-points, spin-polarised): 52 s on 16 vCPUs (AMD EPYC).", "r²SCAN+U single point with independent-particle optics (28 atoms, 144 k-points, 72-point k-mesh for the optics, 228 bands, k·p interpolation between the k-points, spin-polarised): 1.7 min on 16 vCPUs (AMD EPYC).", "r²SCAN+U single point with independent-particle optics (28 atoms, 144 k-points, 1 k-point for the optics, 61 empty bands, spin-polarised): 61 s on 16 vCPUs (AMD EPYC).", "Together these used 57 vCPU-minutes."]}}